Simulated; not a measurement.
{"material": "amorphous Sc₀.₉Ti₀.₁O₁.₅₅ on GaN", "family": "amorphous insulators on GaN and silicon carbide", "design": {"channel": "GaN", "host": "Sc", "guest": "Ti", "share": 0.1, "nitrogen": 0}, "what": "one periodic stack of amorphous Sc₀.₉Ti₀.₁O₁.₅₅ and GaN(0001), with two interfaces", "formula": "Ga120Sc40Ti4H18N120O77", "method": "Quenched from the melt with the learned potential PET-MAD, and partly relaxed in r²SCAN with the channel's inner planes held. The barriers use this stack's line-up, HSE06 edges for the channel, and dielectric-dependent PBE0 edges for the vibrating glass. The channel is two mirrored halves, whose backs are capped with hydrogen and face each other across a gap.", "check_against_measurements": {"summary": "Barriers for holes were compared with 18 photoemission values from three groups, mostly of simple oxides on GaN. A change of insulator within one group's values was 0.63 eV off, against 1.03 eV for predicting no change, but among the metal oxides alone it was hardly better than predicting no change. Barriers for electrons failed the same check (1.6 eV off, no better than no change), and oxynitrides, the interface's own dipole and the other properties are unchecked.", "properties": {"barrier for holes": {"bar": "missed, with an error in a change of 0.63 eV, where 0.5 was allowed and predicting no change gives 1.03", "least_change_taken_as_resolved": "0.65 eV"}}, "failed": {"barrier for electrons": "an error in a change of 1.63 eV, against a bar of 0.50 and 1.60 for predicting no change"}}, "known_limit": "Against 12 measured cases on GaN and SiC, ten of this method's conduction edges were within about 0.8 eV, as often high as low. MgO's was about 3 eV too low, and that of an oxide of Al and Ti 1.5 eV too high. So a change in the barrier for electrons between insulators was no better than predicting none.", "caveats": ["By our own rule, a cell is partly crystallised if its cations' strongest Bragg peak is over half a perfect crystal's. Glassy ones have 0.15 to 0.4 of it, and some lie between.", "The hybrid's gaps of these glasses can miss those of real films by about 2 eV either way. Silica's is 9.9 eV against a measured 8.9 (Afanas'ev and Stesmans, 2000), and MgO's barriers on GaN are 2.3 eV for holes and 0.1 for electrons, against a measured 1.2 and 2.8 (Supardan and colleagues, 2019)."], "quench_ps": 13.8, "partly_crystallised": false, "strongest_bragg_peak_of_the_cations": 0.36, "barriers_ev": {"electrons": 1.647, "holes": 1.072}, "r2scan_gap_at_one_k_point_ev": 2.429, "largest_force_left_ev_angstrom": 0.129, "structure_from_learned_potential": {"lattice_angstrom": [[9.567, 5.524, 0.0], [-9.567, 5.524, 0.0], [0.0, 0.0, 46.459]], "sites_fractional": [["Ga", 0.9946, 0.4963, 0.5967], ["Ga", 0.162, 0.8317, 0.6038], ["Ga", 0.9903, 0.9947, 0.6047], ["Ga", 0.1595, 0.3273, 0.6064], ["Ga", 0.3297, 0.6663, 0.6054], ["Ga", 0.3243, 0.1613, 0.6056], ["Ga", 0.4912, 0.4937, 0.605], ["Ga", 0.6579, 0.8271, 0.6045], ["Ga", 0.4963, 0.9997, 0.6029], ["Ga", 0.6597, 0.3298, 0.6024], ["Ga", 0.827, 0.6658, 0.6052], ["Ga", 0.8253, 0.158, 0.6008], ["N", 0.1626, 0.6642, 0.5902], ["N", 0.3283, 0.9987, 0.5899], ["N", 0.158, 0.1622, 0.5906], ["N", 0.3249, 0.4963, 0.5916], ["N", 0.4943, 0.8313, 0.5899], ["N", 0.4911, 0.3278, 0.5904], ["N", 0.6584, 0.6592, 0.5901], ["N", 0.8256, 0.9911, 0.5891], ["N", 0.6621, 0.1657, 0.5887], ["N", 0.8287, 0.4995, 0.59], ["N", 0.9941, 0.8295, 0.5906], ["N", 0.9958, 0.3296, 0.59], ["Ga", 0.1686, 0.6684, 0.5475], ["Ga", 0.333, 0.0007, 0.5482], ["Ga", 0.1656, 0.1659, 0.5487], ["Ga", 0.3324, 0.4995, 0.549], ["Ga", 0.4999, 0.8332, 0.5482], ["Ga", 0.4977, 0.3324, 0.5483], ["Ga", 0.6653, 0.6656, 0.5484], ["Ga", 0.8325, 0.9975, 0.5477], ["Ga", 0.6655, 0.1662, 0.5473], ["Ga", 0.8312, 0.5006, 0.5473], ["Ga", 0.999, 0.8331, 0.5485], ["Ga", 0.0005, 0.3315, 0.5472], ["N", 0.0, 0.5, 0.5342], ["N", 0.1667, 0.8333, 0.5342], ["N", 0.0, 0.0, 0.5342], ["N", 0.1667, 0.3333, 0.5342], ["N", 0.3333, 0.6667, 0.5342], ["N", 0.3333, 0.1667, 0.5342], ["N", 0.5, 0.5, 0.5342], ["N", 0.6667, 0.8333, 0.5342], ["N", 0.5, 0.0, 0.5342], ["N", 0.6667, 0.3333, 0.5342], ["N", 0.8333, 0.6667, 0.5342], ["N", 0.8333, 0.1667, 0.5342], ["Ga", 0.0, 0.5, 0.4921], ["Ga", 0.1667, 0.8333, 0.4921], ["Ga", 0.0, 0.0, 0.4921], ["Ga", 0.1667, 0.3333, 0.4921], ["Ga", 0.3333, 0.6667, 0.4921], ["Ga", 0.3333, 0.1667, 0.4921], ["Ga", 0.5, 0.5, 0.4921], ["Ga", 0.6667, 0.8333, 0.4921], ["Ga", 0.5, 0.0, 0.4921], ["Ga", 0.6667, 0.3333, 0.4921], ["Ga", 0.8333, 0.6667, 0.4921], ["Ga", 0.8333, 0.1667, 0.4921], ["N", 0.1667, 0.6667, 0.4783], ["N", 0.3333, 1.0, 0.4783], ["N", 0.1667, 0.1667, 0.4783], ["N", 0.3333, 0.5, 0.4783], ["N", 0.5, 0.8333, 0.4783], ["N", 0.5, 0.3333, 0.4783], ["N", 0.6667, 0.6667, 0.4783], ["N", 0.8333, 1.0, 0.4783], ["N", 0.6667, 0.1667, 0.4783], ["N", 0.8333, 0.5, 0.4783], ["N", 0.0, 0.8333, 0.4783], ["N", 1.0, 0.3333, 0.4783], ["Ga", 0.1667, 0.6667, 0.4362], ["Ga", 0.3333, 1.0, 0.4362], ["Ga", 0.1667, 0.1667, 0.4362], ["Ga", 0.3333, 0.5, 0.4362], ["Ga", 0.5, 0.8333, 0.4362], ["Ga", 0.5, 0.3333, 0.4362], ["Ga", 0.6667, 0.6667, 0.4362], ["Ga", 0.8333, 1.0, 0.4362], ["Ga", 0.6667, 0.1667, 0.4362], ["Ga", 0.8333, 0.5, 0.4362], ["Ga", 0.0, 0.8333, 0.4362], ["Ga", 1.0, 0.3333, 0.4362], ["N", 0.0, 0.5, 0.4224], ["N", 0.1667, 0.8333, 0.4224], ["N", 0.0, 0.0, 0.4224], ["N", 0.1667, 0.3333, 0.4224], ["N", 0.3333, 0.6667, 0.4224], ["N", 0.3333, 0.1667, 0.4224], ["N", 0.5, 0.5, 0.4224], ["N", 0.6667, 0.8333, 0.4224], ["N", 0.5, 0.0, 0.4224], ["N", 0.6667, 0.3333, 0.4224], ["N", 0.8333, 0.6667, 0.4224], ["N", 0.8333, 0.1667, 0.4224], ["Ga", 0.0, 0.5, 0.3803], ["Ga", 0.1667, 0.8333, 0.3803], ["Ga", 0.0, 0.0, 0.3803], ["Ga", 0.1667, 0.3333, 0.3803], ["Ga", 0.3333, 0.6667, 0.3803], ["Ga", 0.3333, 0.1667, 0.3803], ["Ga", 0.5, 0.5, 0.3803], ["Ga", 0.6667, 0.8333, 0.3803], ["Ga", 0.5, 0.0, 0.3803], ["Ga", 0.6667, 0.3333, 0.3803], ["Ga", 0.8333, 0.6667, 0.3803], ["Ga", 0.8333, 0.1667, 0.3803], ["N", 0.1667, 0.6667, 0.3665], ["N", 0.3333, 1.0, 0.3665], ["N", 0.1667, 0.1667, 0.3665], ["N", 0.3333, 0.5, 0.3665], ["N", 0.5, 0.8333, 0.3665], ["N", 0.5, 0.3333, 0.3665], ["N", 0.6667, 0.6667, 0.3665], ["N", 0.8333, 1.0, 0.3665], ["N", 0.6667, 0.1667, 0.3665], ["N", 0.8333, 0.5, 0.3665], ["N", 0.0, 0.8333, 0.3665], ["N", 1.0, 0.3333, 0.3665], ["H", 0.3333, 1.0, 0.3446], ["H", 0.1667, 0.1667, 0.3446], ["H", 0.3333, 0.5, 0.3446], ["H", 0.5, 0.8333, 0.3446], ["H", 0.6667, 0.6667, 0.3446], ["H", 0.6667, 0.1667, 0.3446], ["H", 0.8333, 0.5, 0.3446], ["H", 0.0, 0.8333, 0.3446], ["H", 1.0, 0.3333, 0.3446], ["Ga", 0.006, 0.5059, 0.9989], ["Ga", 0.1734, 0.8397, 0.9997], ["Ga", 0.0065, 0.005, 0.9998], ["Ga", 0.1704, 0.3383, 0.0], ["Ga", 0.3378, 0.6729, 0.001], ["Ga", 0.3394, 0.1722, 0.001], ["Ga", 0.5063, 0.5063, 0.0008], ["Ga", 0.6763, 0.843, 0.0013], ["Ga", 0.5075, 0.0062, 0.0013], ["Ga", 0.6745, 0.34, 0.9995], ["Ga", 0.8415, 0.6728, 0.9984], ["Ga", 0.8414, 0.1731, 0.0001], ["N", 0.1705, 0.6718, 0.0135], ["N", 0.3385, 0.005, 0.0142], ["N", 0.1716, 0.1719, 0.0138], ["N", 0.3377, 0.5048, 0.014], ["N", 0.5061, 0.8386, 0.0144], ["N", 0.5073, 0.3397, 0.0136], ["N", 0.6743, 0.6727, 0.0132], ["N", 0.8416, 0.0077, 0.0144], ["N", 0.6749, 0.1734, 0.0141], ["N", 0.8406, 0.5066, 0.0135], ["N", 0.0064, 0.8383, 0.0136], ["N", 0.0057, 0.3404, 0.0135], ["Ga", 0.1666, 0.6671, 0.0557], ["Ga", 0.3336, 0.0003, 0.056], ["Ga", 0.167, 0.1671, 0.0558], ["Ga", 0.3337, 0.5004, 0.056], ["Ga", 0.5008, 0.834, 0.0562], ["Ga", 0.5015, 0.3342, 0.0558], ["Ga", 0.6683, 0.6675, 0.0556], ["Ga", 0.8348, 0.0014, 0.0561], ["Ga", 0.6681, 0.1679, 0.0559], ["Ga", 0.8345, 0.5011, 0.0554], ["Ga", 0.0006, 0.8336, 0.0555], ["Ga", 0.0007, 0.3345, 0.0557], ["N", 0.0, 0.5, 0.0697], ["N", 0.1667, 0.8333, 0.0697], ["N", 0.0, 0.0, 0.0697], ["N", 0.1667, 0.3333, 0.0697], ["N", 0.3333, 0.6667, 0.0697], ["N", 0.3333, 0.1667, 0.0697], ["N", 0.5, 0.5, 0.0697], ["N", 0.6667, 0.8333, 0.0697], ["N", 0.5, 0.0, 0.0697], ["N", 0.6667, 0.3333, 0.0697], ["N", 0.8333, 0.6667, 0.0697], ["N", 0.8333, 0.1667, 0.0697], ["Ga", 0.0, 0.5, 0.1118], ["Ga", 0.1667, 0.8333, 0.1118], ["Ga", 0.0, 0.0, 0.1118], ["Ga", 0.1667, 0.3333, 0.1118], ["Ga", 0.3333, 0.6667, 0.1118], ["Ga", 0.3333, 0.1667, 0.1118], ["Ga", 0.5, 0.5, 0.1118], ["Ga", 0.6667, 0.8333, 0.1118], ["Ga", 0.5, 0.0, 0.1118], ["Ga", 0.6667, 0.3333, 0.1118], ["Ga", 0.8333, 0.6667, 0.1118], ["Ga", 0.8333, 0.1667, 0.1118], ["N", 0.1667, 0.6667, 0.1256], ["N", 0.3333, 1.0, 0.1256], ["N", 0.1667, 0.1667, 0.1256], ["N", 0.3333, 0.5, 0.1256], ["N", 0.5, 0.8333, 0.1256], ["N", 0.5, 0.3333, 0.1256], ["N", 0.6667, 0.6667, 0.1256], ["N", 0.8333, 1.0, 0.1256], ["N", 0.6667, 0.1667, 0.1256], ["N", 0.8333, 0.5, 0.1256], ["N", 0.0, 0.8333, 0.1256], ["N", 1.0, 0.3333, 0.1256], ["Ga", 0.1667, 0.6667, 0.1677], ["Ga", 0.3333, 1.0, 0.1677], ["Ga", 0.1667, 0.1667, 0.1677], ["Ga", 0.3333, 0.5, 0.1677], ["Ga", 0.5, 0.8333, 0.1677], ["Ga", 0.5, 0.3333, 0.1677], ["Ga", 0.6667, 0.6667, 0.1677], ["Ga", 0.8333, 1.0, 0.1677], ["Ga", 0.6667, 0.1667, 0.1677], ["Ga", 0.8333, 0.5, 0.1677], ["Ga", 0.0, 0.8333, 0.1677], ["Ga", 1.0, 0.3333, 0.1677], ["N", 0.0, 0.5, 0.1815], ["N", 0.1667, 0.8333, 0.1815], ["N", 0.0, 0.0, 0.1815], ["N", 0.1667, 0.3333, 0.1815], ["N", 0.3333, 0.6667, 0.1815], ["N", 0.3333, 0.1667, 0.1815], ["N", 0.5, 0.5, 0.1815], ["N", 0.6667, 0.8333, 0.1815], ["N", 0.5, 0.0, 0.1815], ["N", 0.6667, 0.3333, 0.1815], ["N", 0.8333, 0.6667, 0.1815], ["N", 0.8333, 0.1667, 0.1815], ["Ga", 0.0, 0.5, 0.2236], ["Ga", 0.1667, 0.8333, 0.2236], ["Ga", 0.0, 0.0, 0.2236], ["Ga", 0.1667, 0.3333, 0.2236], ["Ga", 0.3333, 0.6667, 0.2236], ["Ga", 0.3333, 0.1667, 0.2236], ["Ga", 0.5, 0.5, 0.2236], ["Ga", 0.6667, 0.8333, 0.2236], ["Ga", 0.5, 0.0, 0.2236], ["Ga", 0.6667, 0.3333, 0.2236], ["Ga", 0.8333, 0.6667, 0.2236], ["Ga", 0.8333, 0.1667, 0.2236], ["N", 0.1667, 0.6667, 0.2374], ["N", 0.3333, 1.0, 0.2374], ["N", 0.1667, 0.1667, 0.2374], ["N", 0.3333, 0.5, 0.2374], ["N", 0.5, 0.8333, 0.2374], ["N", 0.5, 0.3333, 0.2374], ["N", 0.6667, 0.6667, 0.2374], ["N", 0.8333, 1.0, 0.2374], ["N", 0.6667, 0.1667, 0.2374], ["N", 0.8333, 0.5, 0.2374], ["N", 0.0, 0.8333, 0.2374], ["N", 1.0, 0.3333, 0.2374], ["H", 0.3333, 1.0, 0.2593], ["H", 0.1667, 0.1667, 0.2593], ["H", 0.3333, 0.5, 0.2593], ["H", 0.5, 0.8333, 0.2593], ["H", 0.6667, 0.6667, 0.2593], ["H", 0.6667, 0.1667, 0.2593], ["H", 0.8333, 0.5, 0.2593], ["H", 0.0, 0.8333, 0.2593], ["H", 1.0, 0.3333, 0.2593], ["Sc", 0.685, 0.2728, 0.8784], ["Sc", 0.2223, 0.1895, 0.8246], ["O", 0.4006, 0.9837, 0.7546], ["O", 0.7293, 0.4458, 0.7002], ["O", 0.6682, 0.3359, 0.6419], ["O", 0.1788, 0.821, 0.8571], ["O", 0.0243, 0.6824, 0.9132], ["O", 0.6489, 0.0426, 0.7967], ["O", 0.4939, 0.5139, 0.9603], ["O", 0.3773, 0.1487, 0.8018], ["O", 0.7034, 0.3513, 0.9604], ["Sc", 0.5158, 0.6935, 0.9447], ["O", 0.8652, 0.5026, 0.811], ["Sc", 0.2377, 0.7251, 0.8282], ["O", 0.9222, 0.5243, 0.7391], ["O", 0.8655, 0.6735, 0.9589], ["Sc", 0.5293, 0.8872, 0.8855], ["O", 0.8803, 0.2848, 0.685], ["O", 0.644, 0.6419, 0.6899], ["O", 0.3479, 0.6881, 0.9612], ["O", 0.1091, 0.0171, 0.8017], ["O", 0.5301, 0.1699, 0.9108], ["Sc", 0.482, 0.8871, 0.7756], ["O", 0.1095, 0.13, 0.693], ["O", 0.3041, 0.357, 0.9004], ["Sc", 0.7461, 0.7462, 0.8772], ["O", 0.7771, 0.4969, 0.8789], ["Sc", 0.2053, 0.6945, 0.9333], ["Sc", 0.8143, 0.3383, 0.7182], ["O", 0.5131, 0.0341, 0.8606], ["Sc", 0.9609, 0.3922, 0.8247], ["Sc", 0.1433, 0.9805, 0.6655], ["Sc", 0.1612, 0.1567, 0.8889], ["O", 0.8977, 0.7385, 0.7662], ["O", 0.4153, 0.2885, 0.707], ["Sc", 0.9882, 0.6071, 0.7773], ["O", 0.702, 0.8881, 0.86], ["O", 0.7038, 0.029, 0.9081], ["Sc", 0.5314, 0.1122, 0.8208], ["Sc", 0.388, 0.0971, 0.7206], ["O", 0.6172, 0.8777, 0.7467], ["O", 0.8683, 0.8611, 0.9092], ["O", 0.1184, 0.7904, 0.7967], ["O", 0.189, 0.8516, 0.9592], ["O", 0.0211, 0.5108, 0.958], ["O", 0.2904, 0.152, 0.6449], ["Sc", 0.0168, 0.8492, 0.9354], ["O", 0.9919, 0.1692, 0.9088], ["O", 0.9415, 0.2516, 0.7936], ["O", 0.136, 0.3038, 0.6458], ["O", 0.8425, 0.3361, 0.9141], ["Sc", 0.8647, 0.1015, 0.8713], ["O", 0.7435, 0.8018, 0.8037], ["Sc", 0.0322, 0.0027, 0.7286], ["O", 0.883, 0.7312, 0.8483], ["Sc", 0.4508, 0.467, 0.7268], ["Sc", 0.712, 0.5066, 0.8384], ["O", 0.3478, 0.4889, 0.6942], ["O", 0.812, 0.1367, 0.6394], ["O", 0.2777, 0.959, 0.6923], ["Sc", 0.731, 0.7844, 0.7623], ["O", 0.6409, 0.794, 0.6432], ["O", 0.5165, 0.0324, 0.9623], ["O", 0.512, 0.6914, 0.9023], ["Sc", 0.0269, 0.347, 0.9319], ["O", 0.346, 0.1839, 0.961], ["Ti", 0.6385, 0.9745, 0.7119], ["O", 0.6125, 0.3022, 0.8402], ["O", 0.2736, 0.3971, 0.8201], ["O", 0.0474, 0.1398, 0.8535], ["O", 0.3738, 0.9134, 0.8083], ["O", 0.3561, 0.8672, 0.9095], ["O", 0.4891, 0.8314, 0.6929], ["O", 0.2084, 0.0378, 0.7476], ["O", 0.0839, 0.5483, 0.8517], ["O", 0.8105, 0.6575, 0.6447], ["Sc", 0.96, 0.167, 0.6688], ["O", 0.1358, 0.5482, 0.7945], ["Sc", 0.8553, 0.5081, 0.936], ["Ti", 0.8174, 0.1067, 0.7739], ["O", 0.7873, 0.9873, 0.6927], ["Sc", 0.9982, 0.6515, 0.8707], ["Sc", 0.5706, 0.7409, 0.8288], ["O", 0.197, 0.0118, 0.9107], ["Sc", 0.8455, 0.0033, 0.9364], ["O", 0.5053, 0.0185, 0.6425], ["Sc", 0.338, 0.342, 0.9423], ["Sc", 0.6559, 0.4902, 0.6649], ["Sc", 0.6821, 0.1755, 0.9385], ["Sc", 0.6847, 0.1842, 0.6611], ["O", 0.8541, 0.1748, 0.9597], ["O", 0.5928, 0.5972, 0.8492], ["O", 0.8948, 0.9997, 0.758], ["Sc", 0.3172, 0.9915, 0.8769], ["O", 0.9342, 0.8254, 0.7044], ["O", 0.472, 0.4707, 0.6452], ["Ti", 0.2582, 0.9858, 0.7834], ["O", 0.83, 0.2447, 0.8545], ["O", 0.2903, 0.1423, 0.8595], ["O", 0.1883, 0.5278, 0.9102], ["Sc", 0.3552, 0.8658, 0.6652], ["Sc", 0.2946, 0.3089, 0.6721], ["Sc", 0.9499, 0.831, 0.8077], ["O", 0.3137, 0.4397, 0.7582], ["O", 0.5923, 0.1162, 0.7016], ["Sc", 0.4737, 0.6542, 0.6692], ["O", 0.9686, 0.9758, 0.6449], ["O", 0.1763, 0.842, 0.643], ["Sc", 0.3652, 0.0339, 0.9386], ["O", 0.6391, 0.5907, 0.7462], ["O", 0.4312, 0.6913, 0.7943], ["O", 0.6815, 0.8527, 0.9613], ["O", 0.3961, 0.7167, 0.8539], ["O", 0.3374, 0.6893, 0.6447], ["Sc", 0.3275, 0.5436, 0.8819], ["Ti", 0.2813, 0.5037, 0.7901], ["Sc", 0.7978, 0.8165, 0.6693], ["O", 0.7743, 0.1681, 0.7423], ["O", 0.1728, 0.3386, 0.9599], ["O", 0.9936, 0.9884, 0.9604], ["Sc", 0.8151, 0.6247, 0.724]]}, "structure_after_r2scan": {"lattice_angstrom": [[9.567, 5.524, 0.0], [-9.567, 5.524, 0.0], [0.0, 0.0, 46.459]], "sites_fractional": [["Ga", 0.9958, 0.4967, 0.5969], ["Ga", 0.1628, 0.8318, 0.6039], ["Ga", 0.9919, 0.995, 0.6047], ["Ga", 0.1605, 0.3272, 0.6067], ["Ga", 0.3309, 0.6656, 0.6055], ["Ga", 0.3246, 0.1606, 0.6062], ["Ga", 0.4921, 0.4933, 0.6051], ["Ga", 0.6589, 0.8268, 0.6045], ["Ga", 0.4968, 0.9988, 0.6031], ["Ga", 0.6605, 0.3289, 0.6024], ["Ga", 0.8283, 0.6656, 0.6047], ["Ga", 0.8261, 0.1577, 0.6012], ["N", 0.1639, 0.6645, 0.5903], ["N", 0.3295, 0.9988, 0.5901], ["N", 0.1594, 0.1624, 0.5908], ["N", 0.3258, 0.4957, 0.5916], ["N", 0.4952, 0.831, 0.59], ["N", 0.4917, 0.327, 0.5906], ["N", 0.6592, 0.659, 0.5901], ["N", 0.8267, 0.9912, 0.5893], ["N", 0.6628, 0.1648, 0.5888], ["N", 0.8294, 0.4987, 0.5899], ["N", 0.9955, 0.8299, 0.5904], ["N", 0.9965, 0.3293, 0.5902], ["Ga", 0.1688, 0.6686, 0.5476], ["Ga", 0.3333, 0.0011, 0.5484], ["Ga", 0.1659, 0.1659, 0.5489], ["Ga", 0.3324, 0.4994, 0.5491], ["Ga", 0.5001, 0.8333, 0.5483], ["Ga", 0.4976, 0.3322, 0.5486], ["Ga", 0.6653, 0.6656, 0.5485], ["Ga", 0.8326, 0.9975, 0.5479], ["Ga", 0.6656, 0.1661, 0.5474], ["Ga", 0.8313, 0.5005, 0.5473], ["Ga", 0.9993, 0.8333, 0.5485], ["Ga", 0.0006, 0.3314, 0.5475], ["N", 0.0, 0.5, 0.5342], ["N", 0.1667, 0.8333, 0.5342], ["N", 0.0, 0.0, 0.5342], ["N", 0.1667, 0.3333, 0.5342], ["N", 0.3333, 0.6667, 0.5342], ["N", 0.3333, 0.1667, 0.5342], ["N", 0.5, 0.5, 0.5342], ["N", 0.6667, 0.8333, 0.5342], ["N", 0.5, 0.0, 0.5342], ["N", 0.6667, 0.3333, 0.5342], ["N", 0.8333, 0.6667, 0.5342], ["N", 0.8333, 0.1667, 0.5342], ["Ga", 0.0, 0.5, 0.4921], ["Ga", 0.1667, 0.8333, 0.4921], ["Ga", 0.0, 0.0, 0.4921], ["Ga", 0.1667, 0.3333, 0.4921], ["Ga", 0.3333, 0.6667, 0.4921], ["Ga", 0.3333, 0.1667, 0.4921], ["Ga", 0.5, 0.5, 0.4921], ["Ga", 0.6667, 0.8333, 0.4921], ["Ga", 0.5, 0.0, 0.4921], ["Ga", 0.6667, 0.3333, 0.4921], ["Ga", 0.8333, 0.6667, 0.4921], ["Ga", 0.8333, 0.1667, 0.4921], ["N", 0.1667, 0.6667, 0.4783], ["N", 0.3333, 1.0, 0.4783], ["N", 0.1667, 0.1667, 0.4783], ["N", 0.3333, 0.5, 0.4783], ["N", 0.5, 0.8333, 0.4783], ["N", 0.5, 0.3333, 0.4783], ["N", 0.6667, 0.6667, 0.4783], ["N", 0.8333, 1.0, 0.4783], ["N", 0.6667, 0.1667, 0.4783], ["N", 0.8333, 0.5, 0.4783], ["N", 0.0, 0.8333, 0.4783], ["N", 1.0, 0.3333, 0.4783], ["Ga", 0.1667, 0.6667, 0.4362], ["Ga", 0.3333, 1.0, 0.4362], ["Ga", 0.1667, 0.1667, 0.4362], ["Ga", 0.3333, 0.5, 0.4362], ["Ga", 0.5, 0.8333, 0.4362], ["Ga", 0.5, 0.3333, 0.4362], ["Ga", 0.6667, 0.6667, 0.4362], ["Ga", 0.8333, 1.0, 0.4362], ["Ga", 0.6667, 0.1667, 0.4362], ["Ga", 0.8333, 0.5, 0.4362], ["Ga", 0.0, 0.8333, 0.4362], ["Ga", 1.0, 0.3333, 0.4362], ["N", 0.0, 0.5, 0.4224], ["N", 0.1667, 0.8333, 0.4224], ["N", 0.0, 0.0, 0.4224], ["N", 0.1667, 0.3333, 0.4224], ["N", 0.3333, 0.6667, 0.4224], ["N", 0.3333, 0.1667, 0.4224], ["N", 0.5, 0.5, 0.4224], ["N", 0.6667, 0.8333, 0.4224], ["N", 0.5, 0.0, 0.4224], ["N", 0.6667, 0.3333, 0.4224], ["N", 0.8333, 0.6667, 0.4224], ["N", 0.8333, 0.1667, 0.4224], ["Ga", 0.0, 0.5, 0.3803], ["Ga", 0.1667, 0.8333, 0.3803], ["Ga", 0.0, 0.0, 0.3803], ["Ga", 0.1667, 0.3333, 0.3803], ["Ga", 0.3333, 0.6667, 0.3803], ["Ga", 0.3333, 0.1667, 0.3803], ["Ga", 0.5, 0.5, 0.3803], ["Ga", 0.6667, 0.8333, 0.3803], ["Ga", 0.5, 0.0, 0.3803], ["Ga", 0.6667, 0.3333, 0.3803], ["Ga", 0.8333, 0.6667, 0.3803], ["Ga", 0.8333, 0.1667, 0.3803], ["N", 0.1667, 0.6667, 0.3665], ["N", 0.3333, 1.0, 0.3665], ["N", 0.1667, 0.1667, 0.3665], ["N", 0.3333, 0.5, 0.3665], ["N", 0.5, 0.8333, 0.3665], ["N", 0.5, 0.3333, 0.3665], ["N", 0.6667, 0.6667, 0.3665], ["N", 0.8333, 1.0, 0.3665], ["N", 0.6667, 0.1667, 0.3665], ["N", 0.8333, 0.5, 0.3665], ["N", 0.0, 0.8333, 0.3665], ["N", 1.0, 0.3333, 0.3665], ["H", 0.3333, 1.0, 0.3446], ["H", 0.1667, 0.1667, 0.3446], ["H", 0.3333, 0.5, 0.3446], ["H", 0.5, 0.8333, 0.3446], ["H", 0.6667, 0.6667, 0.3446], ["H", 0.6667, 0.1667, 0.3446], ["H", 0.8333, 0.5, 0.3446], ["H", 0.0, 0.8333, 0.3446], ["H", 1.0, 0.3333, 0.3446], ["Ga", 0.0054, 0.5037, 0.9987], ["Ga", 0.1719, 0.8374, 0.9995], ["Ga", 0.005, 0.0026, 0.9997], ["Ga", 0.1693, 0.3362, 0.9998], ["Ga", 0.3365, 0.6709, 0.0009], ["Ga", 0.3379, 0.1698, 0.001], ["Ga", 0.5048, 0.5038, 0.0009], ["Ga", 0.6748, 0.8409, 0.0014], ["Ga", 0.506, 0.0041, 0.0013], ["Ga", 0.6737, 0.3378, 0.9998], ["Ga", 0.8401, 0.6703, 0.9985], ["Ga", 0.8402, 0.1709, 1.0], ["N", 0.1696, 0.67, 0.0135], ["N", 0.3372, 0.0029, 0.0141], ["N", 0.1704, 0.17, 0.0137], ["N", 0.3366, 0.5029, 0.0139], ["N", 0.5049, 0.8365, 0.0144], ["N", 0.5061, 0.3377, 0.0136], ["N", 0.6729, 0.6705, 0.0132], ["N", 0.8405, 0.0056, 0.0143], ["N", 0.6739, 0.1712, 0.0142], ["N", 0.8403, 0.5049, 0.0136], ["N", 0.0053, 0.8363, 0.0136], ["N", 0.0049, 0.3383, 0.0134], ["Ga", 0.1664, 0.667, 0.0556], ["Ga", 0.3333, 1.0, 0.056], ["Ga", 0.1667, 0.1669, 0.0557], ["Ga", 0.3334, 0.5001, 0.0558], ["Ga", 0.5005, 0.8338, 0.0561], ["Ga", 0.5012, 0.3339, 0.0558], ["Ga", 0.6681, 0.6671, 0.0556], ["Ga", 0.8346, 0.0012, 0.056], ["Ga", 0.668, 0.1676, 0.0558], ["Ga", 0.8346, 0.501, 0.0554], ["Ga", 0.0005, 0.8335, 0.0554], ["Ga", 0.0006, 0.3343, 0.0556], ["N", 0.0, 0.5, 0.0697], ["N", 0.1667, 0.8333, 0.0697], ["N", 0.0, 0.0, 0.0697], ["N", 0.1667, 0.3333, 0.0697], ["N", 0.3333, 0.6667, 0.0697], ["N", 0.3333, 0.1667, 0.0697], ["N", 0.5, 0.5, 0.0697], ["N", 0.6667, 0.8333, 0.0697], ["N", 0.5, 0.0, 0.0697], ["N", 0.6667, 0.3333, 0.0697], ["N", 0.8333, 0.6667, 0.0697], ["N", 0.8333, 0.1667, 0.0697], ["Ga", 0.0, 0.5, 0.1118], ["Ga", 0.1667, 0.8333, 0.1118], ["Ga", 0.0, 0.0, 0.1118], ["Ga", 0.1667, 0.3333, 0.1118], ["Ga", 0.3333, 0.6667, 0.1118], ["Ga", 0.3333, 0.1667, 0.1118], ["Ga", 0.5, 0.5, 0.1118], ["Ga", 0.6667, 0.8333, 0.1118], ["Ga", 0.5, 0.0, 0.1118], ["Ga", 0.6667, 0.3333, 0.1118], ["Ga", 0.8333, 0.6667, 0.1118], ["Ga", 0.8333, 0.1667, 0.1118], ["N", 0.1667, 0.6667, 0.1256], ["N", 0.3333, 1.0, 0.1256], ["N", 0.1667, 0.1667, 0.1256], ["N", 0.3333, 0.5, 0.1256], ["N", 0.5, 0.8333, 0.1256], ["N", 0.5, 0.3333, 0.1256], ["N", 0.6667, 0.6667, 0.1256], ["N", 0.8333, 1.0, 0.1256], ["N", 0.6667, 0.1667, 0.1256], ["N", 0.8333, 0.5, 0.1256], ["N", 0.0, 0.8333, 0.1256], ["N", 1.0, 0.3333, 0.1256], ["Ga", 0.1667, 0.6667, 0.1677], ["Ga", 0.3333, 1.0, 0.1677], ["Ga", 0.1667, 0.1667, 0.1677], ["Ga", 0.3333, 0.5, 0.1677], ["Ga", 0.5, 0.8333, 0.1677], ["Ga", 0.5, 0.3333, 0.1677], ["Ga", 0.6667, 0.6667, 0.1677], ["Ga", 0.8333, 1.0, 0.1677], ["Ga", 0.6667, 0.1667, 0.1677], ["Ga", 0.8333, 0.5, 0.1677], ["Ga", 0.0, 0.8333, 0.1677], ["Ga", 1.0, 0.3333, 0.1677], ["N", 0.0, 0.5, 0.1815], ["N", 0.1667, 0.8333, 0.1815], ["N", 0.0, 0.0, 0.1815], ["N", 0.1667, 0.3333, 0.1815], ["N", 0.3333, 0.6667, 0.1815], ["N", 0.3333, 0.1667, 0.1815], ["N", 0.5, 0.5, 0.1815], ["N", 0.6667, 0.8333, 0.1815], ["N", 0.5, 0.0, 0.1815], ["N", 0.6667, 0.3333, 0.1815], ["N", 0.8333, 0.6667, 0.1815], ["N", 0.8333, 0.1667, 0.1815], ["Ga", 0.0, 0.5, 0.2236], ["Ga", 0.1667, 0.8333, 0.2236], ["Ga", 0.0, 0.0, 0.2236], ["Ga", 0.1667, 0.3333, 0.2236], ["Ga", 0.3333, 0.6667, 0.2236], ["Ga", 0.3333, 0.1667, 0.2236], ["Ga", 0.5, 0.5, 0.2236], ["Ga", 0.6667, 0.8333, 0.2236], ["Ga", 0.5, 0.0, 0.2236], ["Ga", 0.6667, 0.3333, 0.2236], ["Ga", 0.8333, 0.6667, 0.2236], ["Ga", 0.8333, 0.1667, 0.2236], ["N", 0.1667, 0.6667, 0.2374], ["N", 0.3333, 1.0, 0.2374], ["N", 0.1667, 0.1667, 0.2374], ["N", 0.3333, 0.5, 0.2374], ["N", 0.5, 0.8333, 0.2374], ["N", 0.5, 0.3333, 0.2374], ["N", 0.6667, 0.6667, 0.2374], ["N", 0.8333, 1.0, 0.2374], ["N", 0.6667, 0.1667, 0.2374], ["N", 0.8333, 0.5, 0.2374], ["N", 0.0, 0.8333, 0.2374], ["N", 1.0, 0.3333, 0.2374], ["H", 0.3333, 1.0, 0.2593], ["H", 0.1667, 0.1667, 0.2593], ["H", 0.3333, 0.5, 0.2593], ["H", 0.5, 0.8333, 0.2593], ["H", 0.6667, 0.6667, 0.2593], ["H", 0.6667, 0.1667, 0.2593], ["H", 0.8333, 0.5, 0.2593], ["H", 0.0, 0.8333, 0.2593], ["H", 1.0, 0.3333, 0.2593], ["Sc", 0.6781, 0.2679, 0.8788], ["Sc", 0.2105, 0.1816, 0.8248], ["O", 0.3914, 0.9757, 0.7552], ["O", 0.7241, 0.4417, 0.6998], ["O", 0.6681, 0.3332, 0.6419], ["O", 0.1681, 0.8145, 0.8573], ["O", 0.0194, 0.6761, 0.9135], ["O", 0.6384, 0.0374, 0.797], ["O", 0.4908, 0.5098, 0.9603], ["O", 0.3675, 0.1433, 0.8014], ["O", 0.7029, 0.3471, 0.9609], ["Sc", 0.5136, 0.69, 0.9449], ["O", 0.8483, 0.4948, 0.8106], ["Sc", 0.2252, 0.7165, 0.8286], ["O", 0.9144, 0.5227, 0.7388], ["O", 0.8628, 0.6691, 0.9592], ["Sc", 0.523, 0.8844, 0.8853], ["O", 0.8779, 0.2819, 0.6856], ["O", 0.6532, 0.6452, 0.6891], ["O", 0.3456, 0.6848, 0.9611], ["O", 0.0991, 0.009, 0.8017], ["O", 0.5277, 0.1651, 0.9115], ["Sc", 0.4726, 0.8804, 0.7762], ["O", 0.1075, 0.1304, 0.6933], ["O", 0.3026, 0.3496, 0.9005], ["Sc", 0.7317, 0.7392, 0.8784], ["O", 0.7669, 0.4898, 0.8793], ["Sc", 0.202, 0.6885, 0.9328], ["Sc", 0.8101, 0.3365, 0.7185], ["O", 0.5043, 0.0279, 0.8609], ["Sc", 0.9439, 0.3848, 0.8248], ["Sc", 0.1413, 0.9753, 0.6666], ["Sc", 0.1549, 0.1494, 0.8889], ["O", 0.8879, 0.7348, 0.7655], ["O", 0.4066, 0.2792, 0.7083], ["Sc", 0.9759, 0.6007, 0.7774], ["O", 0.6926, 0.8817, 0.8599], ["O", 0.6999, 0.0246, 0.9081], ["Sc", 0.52, 0.1064, 0.8209], ["Sc", 0.3829, 0.0895, 0.7214], ["O", 0.611, 0.8756, 0.7473], ["O", 0.864, 0.8575, 0.9092], ["O", 0.1061, 0.7823, 0.7973], ["O", 0.1859, 0.847, 0.9591], ["O", 0.0213, 0.5076, 0.958], ["O", 0.2898, 0.1494, 0.6455], ["Sc", 0.0127, 0.8441, 0.9354], ["O", 0.9886, 0.1657, 0.9086], ["O", 0.933, 0.2412, 0.7955], ["O", 0.1366, 0.3042, 0.6461], ["O", 0.8408, 0.3332, 0.9145], ["Sc", 0.8571, 0.0939, 0.8716], ["O", 0.7309, 0.7892, 0.804], ["Sc", 0.0262, 0.0007, 0.7289], ["O", 0.8685, 0.7231, 0.8487], ["Sc", 0.4385, 0.4541, 0.7287], ["Sc", 0.6991, 0.4997, 0.8391], ["O", 0.3523, 0.4869, 0.6947], ["O", 0.8114, 0.1368, 0.6398], ["O", 0.2773, 0.953, 0.6925], ["Sc", 0.7225, 0.7785, 0.7625], ["O", 0.6429, 0.7947, 0.6431], ["O", 0.5141, 0.0281, 0.9624], ["O", 0.5179, 0.6874, 0.9025], ["Sc", 0.0272, 0.3446, 0.9311], ["O", 0.3427, 0.1789, 0.9612], ["Ti", 0.6363, 0.9697, 0.712], ["O", 0.6037, 0.2952, 0.8407], ["O", 0.2619, 0.3919, 0.821], ["O", 0.0381, 0.1271, 0.8536], ["O", 0.3624, 0.9071, 0.8087], ["O", 0.3516, 0.8627, 0.9095], ["O", 0.4894, 0.8276, 0.6927], ["O", 0.2008, 0.0309, 0.7475], ["O", 0.0664, 0.5437, 0.851], ["O", 0.8134, 0.6576, 0.644], ["Sc", 0.9598, 0.1682, 0.6693], ["O", 0.1211, 0.5391, 0.7946], ["Sc", 0.8534, 0.5033, 0.9365], ["Ti", 0.8091, 0.1008, 0.7747], ["O", 0.7875, 0.9858, 0.6933], ["Sc", 0.9864, 0.6472, 0.8709], ["Sc", 0.5602, 0.7336, 0.829], ["O", 0.1923, 0.0068, 0.9109], ["Sc", 0.8428, 0.9996, 0.9364], ["O", 0.5045, 0.0146, 0.6427], ["Sc", 0.3364, 0.3366, 0.9422], ["Sc", 0.6581, 0.4907, 0.6643], ["Sc", 0.6805, 0.1716, 0.9388], ["Sc", 0.6816, 0.1807, 0.6616], ["O", 0.8523, 0.1708, 0.9598], ["O", 0.5763, 0.588, 0.8506], ["O", 0.8856, 0.9934, 0.7584], ["Sc", 0.3072, 0.9833, 0.8768], ["O", 0.9401, 0.8287, 0.703], ["O", 0.474, 0.471, 0.6452], ["Ti", 0.2477, 0.9784, 0.7838], ["O", 0.822, 0.238, 0.8553], ["O", 0.2829, 0.1349, 0.8592], ["O", 0.1921, 0.5247, 0.9097], ["Sc", 0.3532, 0.8604, 0.6653], ["Sc", 0.2927, 0.3048, 0.6727], ["Sc", 0.9393, 0.8229, 0.8081], ["O", 0.2983, 0.4285, 0.7591], ["O", 0.5905, 0.1121, 0.7023], ["Sc", 0.4775, 0.6524, 0.6695], ["O", 0.9708, 0.9763, 0.6447], ["O", 0.1768, 0.841, 0.6429], ["Sc", 0.3625, 0.0288, 0.9386], ["O", 0.6297, 0.5871, 0.745], ["O", 0.4169, 0.6825, 0.7951], ["O", 0.6785, 0.8491, 0.9615], ["O", 0.3878, 0.7106, 0.8548], ["O", 0.3388, 0.6854, 0.6447], ["Sc", 0.3368, 0.5387, 0.8819], ["Ti", 0.2668, 0.4955, 0.7908], ["Sc", 0.8021, 0.8181, 0.6686], ["O", 0.7734, 0.1704, 0.7435], ["O", 0.1716, 0.3348, 0.9597], ["O", 0.9905, 0.9841, 0.9604], ["Sc", 0.8087, 0.6236, 0.723]]}, "definitions": "The barrier for holes is the channel's valence edge less the insulator's, and that for electrons is the insulator's conduction edge less the channel's. By our own rule, the glass's valence edge passes over one filled level for every 20 anions, which in oxides usually puts it 0.2 to 0.7 eV under the highest, and with nitrogen can put it further. Its conduction edge passes over up to as many empty levels that are spread over fewer than ten atoms.", "run_times": ["r²SCAN and HSE06 on the channel's crystal (4 atoms): 11 s on 16 vCPUs (Intel Xeon).", "melt, quench and vibrations of the glass with PET-MAD, 6 runs (107 atoms): 843 to 2,579 s each on 4 vCPUs (AMD EPYC, Intel Xeon).", "r²SCAN relaxation of the glass in the DFT code, 6 runs (107 atoms): 112 to 382 s each on 16 vCPUs (AMD EPYC, Intel Xeon).", "levels of the glass in the DFT code, once with HSE06 and twice with dielectric-dependent PBE0, 6 runs (107 atoms): 259 to 452 s each on 16 vCPUs (AMD EPYC, Intel Xeon).", "melt and quench of the insulator on the channel with PET-MAD, 10 runs (289 atoms): 601 to 1,512 s each on 16 vCPUs (AMD EPYC, Intel Xeon).", "r²SCAN relaxation of the stack in the DFT code, 10 runs (379 atoms): 376 to 1,057 s each on 16 vCPUs (AMD EPYC, Intel Xeon)."]}